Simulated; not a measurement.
{"formula": "NiIr3Ga3", "space_group": "Cmmm", "property": "electric field gradients and quadrupole couplings", "method": {"name": "r²SCAN", "program": "dft", "known_error": "These runs use the DFT code's usual PAW data, as the ground state did."}, "notes": ["The gradients are for atoms at rest. Vzz is the tensor's principal value of largest size. A coupling is the size of eQVzz/h, for the isotope's tabulated quadrupole moment Q (Stone, IAEA, INDC(NDS)-0833, 2021). A site's number counts its element's sites in the structure's order.", "Spin–orbit coupling is left out, which can move the gradients at and beside Ir. In our tests it moved some heavy elements' by next to nothing, and Bi's in Bi₂Se₃ by over half.", "The gradients are those of the magnetic state, whose order, uneven filling of the orbitals or slight distortion can give a site a gradient or an asymmetry that the structure's symmetry forbids. Where it makes a site's atoms differ, the largest is given. An NQR line leaves out the hyperfine field of that order, which would split it.", "The remaining notes are on the crystal's structure and ground state.", "r²SCAN can give a metal moments that are too large, or that the real one lacks, and can choose the wrong order."], "caution": "Some of these results are doubtful; see the notes after them.", "values": {"sites": {"Ni": {"Vzz_1e21_V_per_m2": null}, "Ir1": {"Vzz_1e21_V_per_m2": -5.54, "asymmetry": 0.84, "Vzz_axis": "along c (towards a neighbouring Ir)", "isotope": "191Ir", "quadrupole_coupling_size_MHz": 109, "highest_NQR_line_MHz": 60.7}, "Ir2": {"Vzz_1e21_V_per_m2": 3.81, "asymmetry": 0.18, "Vzz_axis": "at 36° to its shortest bond (to Ga)", "isotope": "191Ir", "quadrupole_coupling_size_MHz": 75.3, "highest_NQR_line_MHz": 37.8}, "Ga1": {"Vzz_1e21_V_per_m2": 7.78, "asymmetry": 0.32, "isotope": "69Ga", "quadrupole_coupling_size_MHz": 32.2, "highest_NQR_line_MHz": 16.4}, "Ga2": {"Vzz_1e21_V_per_m2": -9.79, "asymmetry": 0.1, "isotope": "69Ga", "quadrupole_coupling_size_MHz": 40.5, "highest_NQR_line_MHz": 20.3}, "Ga3": {"Vzz_1e21_V_per_m2": 7.26, "asymmetry": 0.84, "isotope": "69Ga", "quadrupole_coupling_size_MHz": 30.0, "highest_NQR_line_MHz": 16.7}}}, "structure": {"cell": {"a": 8.345, "b": 8.415, "c": 5.776}, "sites": [["Ni", "4g", 0.2837, 0, 0], ["Ir", "4k", 0, 0, 0.2344], ["Ir", "8m", 0.25, 0.25, 0.2485], ["Ga", "4h", 0.2512, 0, 0.5], ["Ga", "4i", 0, 0.2887, 0], ["Ga", "4j", 0, 0.2465, 0.5]], "relaxed_in": "r²SCAN", "starting_structure": "a calculated one from the Alexandria database"}, "ground_state": {"method": "r²SCAN", "program": "dft", "energy_above_hull_meV_per_atom": 81, "magnetic_order": "ferromagnetic"}, "notes_on_the_results": {"notes": ["In 10²¹ V/m², Vzz comes out as +1.42 (asymmetry 0.27) at Ni. That isn't given as a value, since it changes much with the k-points.", "At Ir1, a coarser mesh of k-points changes the gradient by 16%.", "At Ir2, a coarser mesh of k-points changes the gradient by 13%.", "By Löwdin's projections in the DFT code, Ir1's d orbitals hold 8.11 electrons, and dxy + dx²−y² − (dxz + dyz)/2 − dz² is −0.04, with z along the axis of Vzz; Ir2's d orbitals hold 8.12 electrons, and dxy + dx²−y² − (dxz + dyz)/2 − dz² is −0.07, with z along the axis of Vzz. These counts move charge from anions to cations, so they compare only between sites with like neighbours, and to about 0.03 electron. A positive imbalance makes Vzz more positive, but uneven p orbitals, which aren't counted, often outweigh it.", "The gradient at Ir1 and Ir2 is less sure than the known error says.", "At Ga1, Ga2 and Ga3, a coarser mesh of k-points may change the gradient by up to a quarter, or by 0.04 × 10²¹ V/m² where it is small.", "Where the asymmetry is near 1, Vzz's sign and axis say little."]}, "run_times": {"this_property": ["r²SCAN single point with electric field gradients (14 atoms, 896 k-points, spin-polarised): 2.3 min on 16 vCPUs (Intel Xeon).", "r²SCAN single point with electric field gradients on a coarser k-mesh as a check (14 atoms, 432 k-points, spin-polarised): 65 s on 16 vCPUs (Intel Xeon).", "r²SCAN single point (14 atoms, 480 k-points, spin-polarised): 44 s on 16 vCPUs (AMD EPYC).", "Together these used 66 vCPU-minutes."]}}